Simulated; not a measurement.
{"formula": "Mo2Ni5Ir2", "space_group": "P-1", "property": "optical response and colour of a metal", "method": {"name": "r²SCAN", "program": "dft", "known_error": "In our tests on 21 metals, its reflectance near 633 nm missed the measured one by 4 percentage points in the median, but by 19 to 28 in copper, TiN and AuAl₂, and in an earlier test by 38 in VN."}, "notes": ["The spectrum is that of independent particles, without local fields or spin–orbit coupling. The free electrons' damping isn't calculated, but taken as 0.1 eV. The transitions between bands are smeared by 0.1 eV, and their lifetimes, which would smooth peaks and dips, are left out.", "A reflectance is a flat surface's at normal incidence, and the colour is that of its mirror reflection in daylight. They and ε are means over polarisations. The film is free-standing and has that mean ε, and the sunlight is AM1.5G. The sphere is far smaller than the wavelength, and a value for a range is a mean over photon energy.", "The lowest plasmon is taken as the first energy at which ε₁ rises through zero with an ε₂ under 2, or under 5 if that zero is sharp."], "values": {"unscreened_plasma_energy_of_free_electrons_eV": 3.2, "least_unscreened_plasma_energy_over_polarisations_eV": 2.95, "polarisation_of_plasmon_and_onset": "in the direction in which the crystal conducts best", "lowest_plasmon_eV": null, "interband_onset_eV": null, "reflectance_percent": {"450 nm": 67, "550 nm": 65, "633 nm": 65, "650 nm": 65}, "permittivity_at_633_nm": {"ε1": -1.2, "ε2": 39}, "interband_ε2": {"0.5 eV": 140, "0.75 eV": 92, "1 eV": 70, "1.25 eV": 52, "1.5 eV": 44, "2 eV": 38, "3 eV": 26, "5 eV": 7.8}, "plasmonic_quality_−ε1/ε2_at_633_nm": 0.03, "colour_CIELAB": {"L*": 85, "a*": 0, "b*": -1, "C*": 1}, "sunlight_absorbed_by_an_opaque_piece_percent": 32, "daylight_through_a_10_nm_film_percent": 10, "width_of_hyperbolic_range_eV": 0.0, "absorption_of_a_small_sphere_in_water_um2_per_um3": {"400 to 700 nm": 7.7, "700 to 1350 nm": 2.9}, "mean_interband_ε2_from_800_to_2500_nm": 74}, "structure": {"cell": {"a": 4.467, "b": 4.545, "c": 5.817, "alpha": 83.21, "beta": 75.09, "gamma": 80.28}, "sites": [["Mo", "2i", 0.4371, 0.8823, 0.237], ["Ni", "1a", 0, 0, 0], ["Ni", "2i", 0.1032, 0.2275, 0.559], ["Ni", "2i", 0.2188, 0.4389, 0.1085], ["Ir", "2i", 0.328, 0.6771, 0.6767]], "relaxed_in": "r²SCAN", "starting_structure": "a calculated one from the Alexandria database"}, "ground_state": {"method": "r²SCAN", "program": "dft", "energy_above_hull_meV_per_atom": 89, "magnetic_order": "none"}, "notes_on_the_results": {"notes": ["The free electrons' plasma energy is 3.20 eV (3.4 at 52° from a, 3.2 at 45° from c and 2.9 at 27° from b). The plasmon is given for light polarised in the direction in which the crystal conducts best. That polarisation's ε₁ first rises through zero at 12.16 eV, but with an ε₂ of 2.4 that is too damped to count as a plasmon. With such a loss a zero counts only if its width is under a fifth of its energy, and this one's width is more than that energy. That polarisation has no plasmon up to 24 eV.", "For light polarised in the direction in which the crystal conducts best, the ε₂ of the transitions between bands is already over 1 at 0.3 eV, the lowest energy that is looked at, so no onset is given.", "At 633 nm, by axis, ε is −10 + 40i at 43° from c, −3.0 + 35i at 26° from a and 9.8 + 41i at 18° from b. Depending on the polarisation, the reflectance runs from 62 to 68%, a contrast of 6 points.", "The absorption of a small sphere of it in water has no strong, clear peak between 0.5 and 5 eV, but rises to 61 μm² per μm³ by 5 eV. The sphere's plasmon needs ε₁ near −3.5 and a small ε₂.", "From 0.3 eV, the lowest energy that is looked at, to 2.42 eV, ε₁ is negative for one polarisation and positive for another. But to count as hyperbolic it has to be larger in size than ε₂ in both, and no such range is 0.05 eV wide. Within that stretch it comes nearest at 1.61 eV, where ε is −12 + 44i at 31° from c and 11 + 41i at 23° from b."]}, "run_times": {"this_property": ["r²SCAN single point with independent-particle optics (9 atoms, 600 k-points, 150-point k-mesh for the optics, 159 bands, k·p interpolation between the k-points): 92 s on 16 vCPUs (Intel Xeon)."]}}